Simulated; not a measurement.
{"formula": "TlMoO2F3", "space_group": "Imma", "property": "orbital make-up of the electronic states", "method": {"name": "r²SCAN+rVV10, with Löwdin's projections of the states", "program": "our DFT code", "known_error": "In our tests on 61 crystals, our DFT code and VASP agreed within 0.05 eV on a centre and 1 point on a share nine times in ten, but another choice of orbitals often changes a share by 10 to 60% of itself, and typically moves a centre by 0.1 eV, or by 0.3 for an early metal's d and 0.7 for a metal's p."}, "notes": ["Our DFT code projects the states on free atoms' orbitals, made orthogonal by Löwdin's method, and our own script averages over energy, so counts and shares are approximate.", "A shell's centre is the mean energy of the middle 80% of its filled states, over all its element's atoms, and its marks are the means around their 10% and 90% points. Its count includes its share of the bonds, so a formally empty shell has one too.", "What a shell has below the lowest energy that is counted, as in the 2s bands of N, O and F, is left out, so its count can be short.", "Energies are from the valence-band top, and states are counted down to −12 eV, or −17 for Tl 6s. A shell may have gaps between its marks, so its centre is a mean and needn't be a level. Weight in a distant band can pull a mark far out, and the centre too.", "The shares of the highest filled and the lowest empty state are means over any states that are degenerate with them. Those within 0.3 eV can differ, since a flatter band nearby can outweigh that state.", "The rest of the states lies in shells that aren't named, such as most elements' outer s, or in no orbital, as between the atoms. Most metals' empty p shells aren't projected on, so their neighbours' counts and shares take in part of that weight.", "These states are calculated without spin–orbit coupling, which would split Tl 6p.", "The remaining notes are on the crystal's structure and ground state.", "In a wide-gap oxide of Ti, V, Nb, Ta, Mo or W, the gap in r²SCAN+rVV10 is typically 0 to 15% below the measured edge of absorption, by our tests."], "structure": {"cell": {"a": 5.433, "b": 6.292, "c": 13.089}, "sites": [["Tl", "4e", 0, 0.25, 0.6342], ["Mo", "4e", 0, 0.25, 0.1238], ["O", "8i", 0.2557, 0.25, 0.4572], ["F", "4c", 0.25, 0.25, 0.25], ["F", "8h", 0, 0.0444, 0.8425]], "relaxed_in": "r²SCAN+rVV10", "starting_structure": "a calculated one from the Open Quantum Materials Database"}, "values": {"filled_shells": {"Tl 6s": {"electrons_per_atom": 1.9, "centre_eV": -1.64, "lower_mark_eV": -4.5, "upper_mark_eV": -0.2}, "Tl 6p": {"electrons_per_atom": 0.4, "centre_eV": -3.32, "lower_mark_eV": -5.4, "upper_mark_eV": -0.9}, "Mo 4d": {"electrons_per_atom": 3.3, "centre_eV": -4.21, "lower_mark_eV": -5.5, "upper_mark_eV": -1.9}, "O 2p": {"electrons_per_atom": 4.5, "centre_eV": -2.1, "lower_mark_eV": -4.4, "upper_mark_eV": -0.5}, "F 2p": {"electrons_per_atom": 5.5, "centre_eV": -3.26, "lower_mark_eV": -5.3, "upper_mark_eV": -1.6}}, "shares_within_0.3_eV_of_the_valence_band_top_percent": {"O 2p": 56, "Tl 6s": 31, "F 2p": 8, "Tl 6p": 1, "Mo 4d": 1, "the rest": 2}, "shares_within_0.3_eV_of_the_conduction_band_bottom_percent": {"Mo 4d": 59, "O 2p": 18, "F 2p": 10, "Tl 6p": 8, "the rest": 4}, "shares_of_the_highest_filled_state_percent": {"O 2p": 46, "Tl 6s": 43, "F 2p": 7, "Tl 6p": 1, "Mo 4d": 1, "the rest": 2}, "shares_of_the_lowest_empty_state_percent": {"Mo 4d": 59, "Tl 6p": 14, "F 2p": 13, "O 2p": 11, "the rest": 3}}, "ground_state": {"method": "r²SCAN+rVV10", "program": "our DFT code", "energy_above_hull_meV_per_atom": 0, "magnetic_order": "none"}, "run_times": {"this_property": ["Our DFT code, r²SCAN+rVV10 single point with density of states (14 atoms, 5×5×5 k-mesh, 11×11×11 k-mesh for the density of states): 34 s on 16 vCPUs (Intel Xeon)."]}}